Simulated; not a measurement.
{"series": "Ions by the loss of Cl from RhClX, in the gas", "what_changes": "the ligand X", "about": "These values are gathered from the members' own records, and the series may have further members that aren't given here. A pair of members is compared in the methods that have both. The methods disagree on it if two put it in opposite orders, each by more than any stated margin, and it's otherwise too close to tell if one is within that margin. Signs are counted likewise. A percentage is null where the mean size is within the margin. Agreement between methods doesn't show that they're right.", "quantities": [{"quantity": "the threshold at 0 K of dissociative attachment, with the electron on what is lost, in eV", "methods_and_checks": ["A threshold is the least energy that an electron has to bring for the parts at rest, with no barrier or resonance calculated, and a negative one means that the step gives out energy. Single points in PySCF, in a triple-zeta basis with diffuse functions (quadruple zeta for CCSD(T)), on ωB97X-D3(BJ) structures, with a shared spin–orbit shift and, unless the value is vertical, zero-point energy. A member may never have been made. Each ion has the lowest form that any start reached. Other isomers weren't searched for, and may lie lower. Thresholds of attachment aren't checked against measurements."], "members": [{"member": "e⁻ + RhHCl → RhH + Cl⁻ (X = H)", "ωB97M-V": -0.38, "PBE0-D3(BJ)": -0.35, "r²SCAN-D4": -0.27, "B2GP-PLYP-D3(BJ)": -0.35, "CCSD(T)": -0.34}, {"member": "e⁻ + RhMeCl → RhMe + Cl⁻ (X = Me)", "note": "The singlet of RhMe lies too close to its triplet to be sure of its spin.", "ωB97M-V": -0.24, "PBE0-D3(BJ)": -0.21, "r²SCAN-D4": -0.11, "B2GP-PLYP-D3(BJ)": -0.22, "CCSD(T)": -0.21}, {"member": "e⁻ + RhFCl → RhF + Cl⁻ (X = F)", "note": "In r²SCAN-D4, RhF slid away from the electronic state that it started in.", "ωB97M-V": -0.17, "PBE0-D3(BJ)": 0.1, "r²SCAN-D4": 0.19, "B2GP-PLYP-D3(BJ)": -0.04, "CCSD(T)": 0.04}, {"member": "e⁻ + RhCl2 → RhCl + Cl⁻ (X = Cl)", "ωB97M-V": -0.52, "PBE0-D3(BJ)": -0.3, "r²SCAN-D4": -0.09, "B2GP-PLYP-D3(BJ)": -0.52, "CCSD(T)": -0.34}, {"member": "e⁻ + RhClBr → RhBr + Cl⁻ (X = Br)", "ωB97M-V": -0.61, "PBE0-D3(BJ)": -0.37, "r²SCAN-D4": -0.16, "B2GP-PLYP-D3(BJ)": -0.61, "CCSD(T)": -0.45}, {"member": "e⁻ + RhCl(NH2) → Rh(NH2) + Cl⁻ (X = NH2, amido)", "note": "The methods disagree on the spin of RhCl(NH2): the quartet is lower in PBE0-D3(BJ) and r²SCAN-D4, by up to 0.05 eV. The relaxed RhCl(NH2) is taken as the doublet in every method.", "ωB97M-V": -0.22, "PBE0-D3(BJ)": -0.08, "r²SCAN-D4": 0.02, "B2GP-PLYP-D3(BJ)": -0.08, "CCSD(T)": -0.04}, {"member": "e⁻ + RhCl(OH) → Rh(OH) + Cl⁻ (X = OH, hydroxo)", "ωB97M-V": -0.16, "PBE0-D3(BJ)": 0.06, "r²SCAN-D4": 0.15, "B2GP-PLYP-D3(BJ)": -0.05, "CCSD(T)": 0.0}], "agreement": {"margin": 0.05, "all methods": {"on_each_member's_sign": {"agree": 4, "disagree": 2, "too_close_to_tell": 1}, "on_each_pair's_order": {"agree": 13, "disagree": 2, "too_close_to_tell": 6}}, "PBE0-D3(BJ) against ωB97M-V": {"on_each_member's_sign": {"agree": 5, "disagree": 2}, "on_each_pair's_order": {"agree": 16, "disagree": 0, "too_close_to_tell": 5}, "mean_difference": 0.164, "mean_absolute_difference_as_percent_of_the_mean_size": 50.0, "mean_absolute_difference_in_changes_between_members_as_percent_of_their_mean_size": 55.2}, "r²SCAN-D4 against ωB97M-V": {"on_each_member's_sign": {"agree": 4, "disagree": 2, "too_close_to_tell": 1}, "on_each_pair's_order": {"agree": 14, "disagree": 2, "too_close_to_tell": 5}, "mean_difference": 0.29, "mean_absolute_difference_as_percent_of_the_mean_size": 88.3, "mean_absolute_difference_in_changes_between_members_as_percent_of_their_mean_size": 78.7}, "B2GP-PLYP-D3(BJ) against ωB97M-V": {"on_each_member's_sign": {"agree": 5, "disagree": 0, "too_close_to_tell": 2}, "on_each_pair's_order": {"agree": 17, "disagree": 0, "too_close_to_tell": 4}, "mean_difference": 0.0614, "mean_absolute_difference_as_percent_of_the_mean_size": 18.7, "mean_absolute_difference_in_changes_between_members_as_percent_of_their_mean_size": 34.8}, "CCSD(T) against ωB97M-V": {"on_each_member's_sign": {"agree": 4, "disagree": 0, "too_close_to_tell": 3}, "on_each_pair's_order": {"agree": 16, "disagree": 0, "too_close_to_tell": 5}, "mean_difference": 0.137, "mean_absolute_difference_as_percent_of_the_mean_size": 41.7, "mean_absolute_difference_in_changes_between_members_as_percent_of_their_mean_size": 38.0}}}, {"quantity": "the threshold at 0 K of dissociative ionisation, in eV", "methods_and_checks": ["A threshold is the least energy that an electron has to bring for the parts at rest, with no barrier or resonance calculated, and a negative one means that the step gives out energy. Single points in PySCF, in a triple-zeta basis with diffuse functions (quadruple zeta for CCSD(T)), on ωB97X-D3(BJ) structures, with a shared spin–orbit shift and, unless the value is vertical, zero-point energy. A member may never have been made. Each ion has the lowest form that any start reached. Other isomers weren't searched for, and may lie lower. The check that follows covers only the members that are marked as within it. On 16 measured thresholds of dissociative ionisation (of halomethanes, three hydrides and three carbonyls), ωB97M-V is off by a mean of 0.25 eV (2.1%), which passes the limit of 3% that was set beforehand, as do its trends."], "members": [{"member": "e⁻ + RhHCl → RhH⁺ + Cl + 2 e⁻ (X = H)", "ωB97M-V": 11.47, "PBE0-D3(BJ)": 11.7, "r²SCAN-D4": 11.99, "B2GP-PLYP-D3(BJ)": 11.63, "CCSD(T)": 11.57}, {"member": "e⁻ + RhMeCl → RhMe⁺ + Cl + 2 e⁻ (X = Me)", "note": "In the reference determinant of CCSD(T), RhMe⁺ is a mixture of spins (⟨S²⟩ is 0.96, against 0.75 for a pure doublet), which makes CCSD(T) and B2GP-PLYP-D3(BJ) less sure.", "ωB97M-V": 11.02, "PBE0-D3(BJ)": 11.21, "r²SCAN-D4": 11.45, "B2GP-PLYP-D3(BJ)": 11.3, "CCSD(T)": 11.17}, {"member": "e⁻ + RhFCl → RhF⁺ + Cl + 2 e⁻ (X = F)", "ωB97M-V": 12.59, "PBE0-D3(BJ)": 12.68, "r²SCAN-D4": 12.77, "B2GP-PLYP-D3(BJ)": 12.63, "CCSD(T)": 12.68}, {"member": "e⁻ + RhCl2 → RhCl⁺ + Cl + 2 e⁻ (X = Cl)", "ωB97M-V": 12.08, "PBE0-D3(BJ)": 12.13, "r²SCAN-D4": 12.25, "B2GP-PLYP-D3(BJ)": 12.03, "CCSD(T)": 12.13}, {"member": "e⁻ + RhClBr → RhBr⁺ + Cl + 2 e⁻ (X = Br)", "ωB97M-V": 11.76, "PBE0-D3(BJ)": 11.8, "r²SCAN-D4": 11.96, "B2GP-PLYP-D3(BJ)": 11.64, "CCSD(T)": 11.8}, {"member": "e⁻ + RhCl(NH2) → Rh(NH2)⁺ + Cl + 2 e⁻ (X = NH2, amido)", "note": "The methods disagree on the spin of RhCl(NH2): the quartet is lower in PBE0-D3(BJ) and r²SCAN-D4, by up to 0.05 eV. The relaxed RhCl(NH2) is taken as the doublet in every method.", "ωB97M-V": 10.88, "PBE0-D3(BJ)": 10.85, "r²SCAN-D4": 11.01, "B2GP-PLYP-D3(BJ)": 10.93, "CCSD(T)": 11.0}, {"member": "e⁻ + RhCl(OH) → Rh(OH)⁺ + Cl + 2 e⁻ (X = OH, hydroxo)", "note": "The doublet of Rh(OH)⁺ lies too close to its quartet to be sure of its spin.", "ωB97M-V": 11.85, "PBE0-D3(BJ)": 11.86, "r²SCAN-D4": 11.95, "B2GP-PLYP-D3(BJ)": 11.85, "CCSD(T)": 11.9}], "agreement": {"margin": 0.05, "all methods": {"on_each_member's_sign": {"agree": 7, "disagree": 0}, "on_each_pair's_order": {"agree": 18, "disagree": 0, "too_close_to_tell": 3}}, "PBE0-D3(BJ) against ωB97M-V": {"on_each_member's_sign": {"agree": 7, "disagree": 0}, "on_each_pair's_order": {"agree": 21, "disagree": 0}, "mean_difference": 0.0829, "mean_absolute_difference_as_percent_of_the_mean_size": 0.8, "mean_absolute_difference_in_changes_between_members_as_percent_of_their_mean_size": 15.6}, "r²SCAN-D4 against ωB97M-V": {"on_each_member's_sign": {"agree": 7, "disagree": 0}, "on_each_pair's_order": {"agree": 18, "disagree": 0, "too_close_to_tell": 3}, "mean_difference": 0.247, "mean_absolute_difference_as_percent_of_the_mean_size": 2.1, "mean_absolute_difference_in_changes_between_members_as_percent_of_their_mean_size": 24.8}, "B2GP-PLYP-D3(BJ) against ωB97M-V": {"on_each_member's_sign": {"agree": 7, "disagree": 0}, "on_each_pair's_order": {"agree": 20, "disagree": 0, "too_close_to_tell": 1}, "mean_difference": 0.0514, "mean_absolute_difference_as_percent_of_the_mean_size": 0.9, "mean_absolute_difference_in_changes_between_members_as_percent_of_their_mean_size": 21.9}, "CCSD(T) against ωB97M-V": {"on_each_member's_sign": {"agree": 7, "disagree": 0}, "on_each_pair's_order": {"agree": 21, "disagree": 0}, "mean_difference": 0.0857, "mean_absolute_difference_as_percent_of_the_mean_size": 0.7, "mean_absolute_difference_in_changes_between_members_as_percent_of_their_mean_size": 6.8}}}, {"quantity": "the threshold at 0 K of dissociative attachment, with the electron on what remains, in eV", "methods_and_checks": ["A threshold is the least energy that an electron has to bring for the parts at rest, with no barrier or resonance calculated, and a negative one means that the step gives out energy. Single points in PySCF, in a triple-zeta basis with diffuse functions (quadruple zeta for CCSD(T)), on ωB97X-D3(BJ) structures, with a shared spin–orbit shift and, unless the value is vertical, zero-point energy. A member may never have been made. Each ion has the lowest form that any start reached. Other isomers weren't searched for, and may lie lower. Thresholds of attachment aren't checked against measurements."], "members": [{"member": "e⁻ + RhHCl → RhH⁻ + Cl (X = H)", "note": "In the reference determinant of CCSD(T), RhH⁻ is a mixture of spins (⟨S²⟩ is 1.13, against 0.75 for a pure doublet), which makes CCSD(T) and B2GP-PLYP-D3(BJ) less sure.", "ωB97M-V": 2.43, "PBE0-D3(BJ)": 2.37, "r²SCAN-D4": 2.39, "B2GP-PLYP-D3(BJ)": 2.54, "CCSD(T)": 2.24}, {"member": "e⁻ + RhMeCl → RhMe⁻ + Cl (X = Me)", "note": "In the reference determinant of CCSD(T), RhMe⁻ is a mixture of spins (⟨S²⟩ is 1.18, against 0.75 for a pure doublet), which makes CCSD(T) and B2GP-PLYP-D3(BJ) less sure.", "ωB97M-V": 2.54, "PBE0-D3(BJ)": 2.51, "r²SCAN-D4": 2.53, "B2GP-PLYP-D3(BJ)": 2.62, "CCSD(T)": 2.34}, {"member": "e⁻ + RhFCl → RhF⁻ + Cl (X = F)", "note": "The methods disagree on the spin of RhF⁻: the doublet is lower in ωB97M-V, by up to 0.05 eV. The relaxed RhF⁻ is taken as the quartet in every method. In r²SCAN-D4, RhF⁻ slid away from the electronic state that it started in.", "ωB97M-V": 2.34, "PBE0-D3(BJ)": 2.34, "r²SCAN-D4": 2.33, "B2GP-PLYP-D3(BJ)": 2.2, "CCSD(T)": 2.22}, {"member": "e⁻ + RhCl2 → RhCl⁻ + Cl (X = Cl)", "note": "In ωB97M-V, RhCl⁻ is a mixture of spins (⟨S²⟩ is 1.00, against 0.75 for a pure doublet), and no energy is corrected for that.", "ωB97M-V": 1.55, "PBE0-D3(BJ)": 1.73, "r²SCAN-D4": 1.83, "B2GP-PLYP-D3(BJ)": 1.58, "CCSD(T)": 1.6}, {"member": "e⁻ + RhClBr → RhBr⁻ + Cl (X = Br)", "note": "In the reference determinant of CCSD(T), RhBr⁻ is a mixture of spins (⟨S²⟩ is 1.49, against 0.75 for a pure doublet), which makes CCSD(T) less sure.", "ωB97M-V": 1.39, "PBE0-D3(BJ)": 1.6, "r²SCAN-D4": 1.74, "B2GP-PLYP-D3(BJ)": 1.23, "CCSD(T)": 1.44}, {"member": "e⁻ + RhCl(NH2) → Rh(NH2)⁻ + Cl (X = NH2, amido)", "note": "The methods disagree on the spin of RhCl(NH2): the quartet is lower in PBE0-D3(BJ) and r²SCAN-D4, by up to 0.05 eV. The relaxed RhCl(NH2) is taken as the doublet in every method. In ωB97M-V, Rh(NH2)⁻ is a mixture of spins (⟨S²⟩ is 0.96, against 0.75 for a pure doublet), and no energy is corrected for that.", "ωB97M-V": 2.69, "PBE0-D3(BJ)": 2.7, "r²SCAN-D4": 2.73, "B2GP-PLYP-D3(BJ)": 2.74, "CCSD(T)": 2.57}, {"member": "e⁻ + RhCl(OH) → Rh(OH)⁻ + Cl (X = OH, hydroxo)", "note": "The methods disagree on the spin of Rh(OH)⁻: the quartet is lower in B2GP-PLYP-D3(BJ), by up to 0.02 eV. The relaxed Rh(OH)⁻ is taken as the doublet in every method. In ωB97M-V, Rh(OH)⁻ is a mixture of spins (⟨S²⟩ is 1.22, against 0.75 for a pure doublet), and no energy is corrected for that.", "ωB97M-V": 2.5, "PBE0-D3(BJ)": 2.58, "r²SCAN-D4": 2.6, "B2GP-PLYP-D3(BJ)": 2.5, "CCSD(T)": 2.41}], "agreement": {"margin": 0.05, "all methods": {"on_each_member's_sign": {"agree": 7, "disagree": 0}, "on_each_pair's_order": {"agree": 18, "disagree": 1, "too_close_to_tell": 2}}, "PBE0-D3(BJ) against ωB97M-V": {"on_each_member's_sign": {"agree": 7, "disagree": 0}, "on_each_pair's_order": {"agree": 19, "disagree": 0, "too_close_to_tell": 2}, "mean_difference": 0.0557, "mean_absolute_difference_as_percent_of_the_mean_size": 3.7, "mean_absolute_difference_in_changes_between_members_as_percent_of_their_mean_size": 21.7}, "r²SCAN-D4 against ωB97M-V": {"on_each_member's_sign": {"agree": 7, "disagree": 0}, "on_each_pair's_order": {"agree": 20, "disagree": 0, "too_close_to_tell": 1}, "mean_difference": 0.101, "mean_absolute_difference_as_percent_of_the_mean_size": 5.4, "mean_absolute_difference_in_changes_between_members_as_percent_of_their_mean_size": 30.8}, "B2GP-PLYP-D3(BJ) against ωB97M-V": {"on_each_member's_sign": {"agree": 7, "disagree": 0}, "on_each_pair's_order": {"agree": 19, "disagree": 0, "too_close_to_tell": 2}, "mean_difference": -0.00429, "mean_absolute_difference_as_percent_of_the_mean_size": 3.7, "mean_absolute_difference_in_changes_between_members_as_percent_of_their_mean_size": 21.5}, "CCSD(T) against ωB97M-V": {"on_each_member's_sign": {"agree": 7, "disagree": 0}, "on_each_pair's_order": {"agree": 19, "disagree": 0, "too_close_to_tell": 2}, "mean_difference": -0.0886, "mean_absolute_difference_as_percent_of_the_mean_size": 5.3, "mean_absolute_difference_in_changes_between_members_as_percent_of_their_mean_size": 20.9}}}]}